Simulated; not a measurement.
{"material": "amorphous Si₅₅B₄₅ oxynitride with 55% N", "nominal_atomic_percent": {"B": 18.81, "N": 32.01, "O": 26.19, "Si": 22.99}, "how_its_cells_were_made": "The learned potential PET-MAD-S 1.6 cooled 6 melts of about 102 atoms (starting temperature 3700 to 4000 K) at 100 to 110 K/ps, with its pressure corrected to DFT's, to 45% of their starting temperature, and then to 300 K in a few ps. VASP, in r²SCAN+rVV10 without spin, then relaxed each glass's atoms and volume at 0 K. Springs kept the hot anions from pairing. So fast a quench leaves more disorder than a real glass has, and the composition may really crystallise or unmix.", "caution": "Some of these results are doubtful; see the notes after them.", "cell": "Number 2 of 6. One cell's values scatter about the glass's.", "atoms_in_the_cell": {"B": 19, "N": 31, "O": 26, "Si": 22}, "structure": {"method": "A learned potential's quench, last relaxed in r²SCAN+rVV10 by our DFT code.", "cubic_cell_side_angstrom": 10.673, "positions_angstrom": {"B": [[7.21, 0.99, 8.36], [7.91, 1.55, 0.12], [1.36, 9.71, 0.31], [0.94, 7.88, 4.86], [8.81, 5.38, 4.92], [3.97, 6.1, 1.19], [6.45, 7.28, 7.08], [6.81, 2.21, 6.16], [1.37, 3.4, 1.04], [3.08, 8.05, 0.05], [5.26, 2.74, 4.45], [6.14, 7.97, 4.65], [0.19, 3.18, 9.33], [1.95, 3.22, 7.21], [0.04, 1.33, 0.2], [9.14, 10.19, 3.81], [7.28, 1.22, 4.1], [6.01, 1.86, 2.17], [6.52, 7.37, 9.62]], "N": [[0.2, 1.66, 5.23], [8.83, 6.77, 4.49], [10.47, 10.31, 3.12], [4.87, 5.04, 1.2], [6.3, 7.17, 0.19], [7.19, 4.07, 8.01], [5.85, 3.27, 5.69], [3.23, 7.15, 1.12], [9.66, 3.95, 9.2], [0.44, 8.68, 0.78], [9.87, 2.19, 3.01], [9.34, 8.43, 7.16], [2.77, 3.32, 1.11], [7.31, 1.82, 9.52], [0.52, 2.75, 0.04], [1.0, 2.59, 8.14], [8.06, 5.01, 6.07], [3.84, 3.02, 4.13], [7.26, 1.83, 1.4], [6.95, 7.73, 8.36], [9.15, 7.99, 2.02], [7.31, 4.56, 10.61], [7.9, 1.81, 5.26], [5.58, 6.12, 6.86], [4.73, 2.14, 1.65], [8.07, 0.29, 3.32], [6.86, 8.05, 5.93], [1.53, 4.09, 6.1], [6.06, 1.79, 3.63], [9.53, 4.28, 4.29], [9.28, 1.07, 0.45]], "O": [[3.64, 5.37, 5.31], [8.94, 8.81, 9.88], [1.83, 6.07, 7.93], [1.27, 8.67, 8.14], [0.92, 7.89, 3.5], [9.48, 2.84, 6.79], [4.84, 7.57, 4.64], [9.52, 6.37, 10.46], [7.29, 5.92, 2.33], [0.85, 9.05, 5.59], [1.99, 1.42, 2.98], [10.6, 0.16, 7.45], [5.03, 3.37, 9.78], [2.66, 9.38, 0.14], [6.8, 8.2, 3.48], [9.01, 9.36, 4.83], [9.31, 4.42, 1.44], [10.12, 5.44, 7.24], [7.67, 10.38, 8.28], [3.28, 2.91, 6.92], [1.01, 6.68, 5.49], [1.0, 0.37, 0.19], [3.36, 7.65, 9.41], [6.52, 1.5, 7.27], [3.4, 7.74, 6.76], [0.95, 4.01, 2.24]], "Si": [[6.65, 3.45, 9.47], [3.26, 2.43, 2.58], [8.9, 4.33, 7.53], [4.29, 6.7, 5.9], [6.47, 5.68, 0.93], [0.19, 9.26, 7.07], [8.02, 7.2, 3.01], [9.02, 4.81, 10.57], [9.64, 7.9, 0.35], [6.48, 4.66, 6.57], [8.72, 1.24, 2.07], [0.51, 1.13, 3.62], [10.08, 3.89, 2.72], [0.1, 1.7, 6.96], [3.15, 3.84, 5.51], [0.92, 5.57, 6.66], [2.47, 7.56, 8.09], [4.37, 3.45, 0.59], [8.26, 8.9, 8.42], [8.55, 8.06, 5.65], [0.02, 8.72, 2.44], [9.39, 2.64, 4.98]]}}, "density": {"method": "The volume that VASP's r²SCAN+rVV10 gave after the learned potential's quench.", "known_error": "It was 4% from the measured density (root mean square) in 45 oxide glasses and dense films.", "g_per_cm3": 2.29}, "thermal_conductivity": {"method": "Calculated by the harmonic theory of Allen and Feldman, in r²SCAN+rVV10 without spin, by our plane-wave PAW DFT code. That relaxed the cell's atoms again at its volume, to 0.003 eV/Å, and found its force constants by perturbation theory, at 500 eV and Γ. They were interpolated to 4×4×4 wavevectors, with the long-ranged forces of the Born charges. A mode's diffusivity sums its couplings to the others by the heat flux, and we gave that sum's delta function a Gaussian's standard deviation of 2 meV, which is four spacings of the lower half of the modes. The modes have Bose–Einstein statistics, and the structure is frozen at every temperature. Anharmonicity, the long free paths of sound waves, any electrons' heat and a film's interfaces are left out.", "known_error": "It usually reads low, and it failed its check on films. For about 55 bulk oxide glasses at room temperature, it gave a median 0.8 of the measured value, and 0.65 to 1.1 for eight in ten. About a quarter of those were measured as diffusivities, which we multiplied by our own heat capacities. For 19 oxide and nitride films the median was 0.8 too, but that range was 0.5 to 1.6, and it predicted the changes between one laboratory's films no better than assuming none. In–Zn and In–Ga–Zn oxides read 0.45 to 0.75, and no oxide of Hf or Zr could be checked. Other temperatures are nearly unchecked, and the cold values can be much lower still, as Si₃N₄'s was at 100 K.", "at_300_k_w_per_m_k": 0.906, "along_x_y_and_z_at_300_k_w_per_m_k": [0.95, 0.818, 0.951], "by_temperature_w_per_m_k": {"100 K": 0.344, "150 K": 0.535, "200 K": 0.688, "250 K": 0.81, "300 K": 0.906, "400 K": 1.05, "500 K": 1.14, "600 K": 1.2}}, "dielectric_response": {"method": "Perturbation theory in r²SCAN+rVV10 by our DFT code, on a shifted 2×2×2 mesh, with the ions' part from the harmonic modes at Γ. One soft mode can dominate that part in a cell.", "known_error": "These weren't themselves checked against measurements. In 356 oxide cells both constants were a median 2% above those of a method in VASP, whose static constant erred by about 25% against measured oxides. That one was 1.6 to 1.8 times too high for five of nine films with much La or Zr, and only 0.4 to 0.6 of the four highest measured constants, those of Nb₂O₅, SrTa₂O₆, LaLuO₃ and a bismuth borate.", "electronic_dielectric_constant": 2.88, "static_dielectric_constant": 5.1, "mean_born_charges_e": {"B": 2.12, "N": -2.06, "O": -1.79, "Si": 3.19}}, "notes_on_the_results": {"caution": ["In this cell, as last relaxed in r²SCAN+rVV10 by our DFT code, boron has only two neighbours within 2 Å at 2 of 19 sites. The learned potential's fast quench often leaves such atoms, which a real glass needn't have. In r²SCAN+rVV10, cells with them typically have a harmonic mode at 1,800 to 2,100 cm⁻¹, which cells without them lack."]}, "run_times": ["r²SCAN+rVV10 relaxation, perturbation theory with a field and Allen–Feldman sums in our DFT code (98 atoms): 352 s on 16 vCPUs (AMD EPYC)."]}